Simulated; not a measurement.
{"formula": "Li8SnO6", "space_group": "R-3", "property": "Bader charges", "method": {"name": "r²SCAN, with Bader's analysis of the density", "program": "our DFT code", "known_error": "In our tests on over 100 crystals, our DFT code's and VASP's mean charges of an element differed by 0.01 e in the median, and by about 0.3 e at most, in perchlorates, where our DFT code's match a calculation with all the electrons."}, "notes": ["A Bader charge is not an oxidation state: in a salt it's usually smaller, and in an alloy it also counts how the atoms share the space.", "Our own script averages the atoms' charges, and gives any maximum of the density on a bond between two like atoms of a non-metal or metalloid to those atoms.", "The values leave out spin–orbit coupling.", "The remaining notes are on the crystal's structure and ground state.", "The gap in r²SCAN is typically 20 to 30% too narrow, by our tests."], "structure": {"cell": {"a": 5.44, "c": 15.24}, "sites": [["Li", "6c", 0, 0, 0.3449], ["Li", "18f", -0.0195, 0.3552, 0.1205], ["Sn", "3a", 0, 0, 0], ["O", "18f", -0.0125, 0.3039, 0.9188]], "relaxed_in": "r²SCAN", "starting_structure": "a measured one from the Crystallography Open Database"}, "values": {"mean_charges_e": {"Li": 0.88, "Sn": 2.47, "O": -1.58}, "mean_basin_volumes_Å3": {"Li": 2.9, "Sn": 10.0, "O": 16.2}}, "ground_state": {"method": "r²SCAN", "program": "our DFT code", "energy_above_hull_meV_per_atom": 0, "magnetic_order": "none"}, "run_times": {"this_property": ["Our DFT code, r²SCAN single point with Bader charges (15 atoms, 7×7×7 k-mesh): 10 s on 4 vCPUs (AMD EPYC)."]}}